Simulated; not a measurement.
{"reaction": "PH2(NEt2) → PH2 + NEt2", "what": "Loss of NEt2 from (diethylamino)phosphine as a radical, in the gas", "ligands": {"NEt2": "diethylamido"}, "about": "Each species is calculated as one uncharged molecule in vacuum, in its lowest form found, whatever its form in a real solid, liquid or vapour. Molecules are chosen to fill series, and some have never been made.", "series": ["Loss of NEt2 from MH2(NEt2) as a radical, in the gas", "Loss of X from PH2X as a radical, in the gas", "Loss of NEt2 from P(NEt2)Z2 as a radical, in the gas"], "method": {"program": "The DFT code, in Gaussian basis sets, with all electrons and scalar relativity (X2C).", "structures": "Shapes, conformers and spins were searched with the learned potential OrbMol-v2. The lowest few of each spin were then relaxed in PBE0-D3(BJ), which also gave the harmonic vibrations. That used x2c-TZVPPall on C and H, and the energies' basis on other atoms.", "energies": "Single points on those structures, each with a search for lower electronic states, in x2c-TZVPPall (quadruple zeta from K on) with added diffuse functions, and with no counterpoise correction. Open shells are unrestricted, and so is a singlet where that lowers it. Each species has the spin that is lowest in ωB97M-V, which is the main method. ωB97M(2) is a double hybrid.", "CCSD(T)": "On restricted Hartree–Fock orbitals, in x2c-TZVPPall, plus MP2's change on going to x2c-QZVPPall with added diffuse functions. Hf to Hg instead have cc-pwCVTZ-PP and cc-pwCVQZ-PP, with core potentials. The valence is correlated, with any shells just under it, and the rest is frozen. It isn't extrapolated to a complete basis.", "thermal_terms": "An ideal gas at 1 bar, of rigid rotors with PBE0-D3(BJ)'s unscaled harmonic vibrations. The entropy of modes under about 100 cm⁻¹ is damped by Grimme's formula. Only one conformer counts, so entropies and free energies of floppy molecules are rough. All the methods share these terms, and the spin–orbit shift.", "charges_and_bond_orders": "Intrinsic charges and spin populations come from the DFT code's own form of intrinsic atomic orbitals, and bond orders are Wiberg–Mayer indices in similar orbitals.", "spin_orbit_coupling": "Only degenerate radicals' first-order lowering is counted, from their PBE0 orbitals, or for a free atom from the DFT code's built-in PBE atom."}, "check_against_measurements": "This reaction counts as unchecked, as the check had too few cases like it. On 36 measured main-group bond enthalpies (nearly all to H, halogens or alkyls, and none of them to Ga or In), ωB97M-V is off by a mean of 10 kJ/mol (3.1%), and passes the marks that were set beforehand.", "check_of_the_search": "Of 139 random reactions that were searched again, with 2.5 times the effort and other random starts, 0 of 263 species and 2 of 32 saddles came out over 4 kJ/mol lower. The largest fall in a barrier was 41 kJ/mol (13%). The reaction enthalpies moved by a mean of 0.1 kJ/mol (0.04%). That leaves out 1 whose repeat hadn't ended.", "products_less_reactants": {"enthalpy_at_298_K_kJ_per_mol": {"ωB97M-V": 274.1, "PBE0-D3(BJ)": 259.1, "r²SCAN-D4": 239.8, "ωB97M(2)": 278.1, "CCSD(T)": 270.3}, "agreement": "The 5 values agree on its sign. They span 38 kJ/mol, or 14% of ωB97M-V's.", "its_parts_kJ_per_mol": {"ωB97M-V electronic energy": 293.3, "spin–orbit shift": 0.0, "PBE0-D3(BJ) zero-point energy": -25.3, "heating to 298 K": 6.1}, "PBE0-D3(BJ)_entropy_at_298_K_J_per_mol_K": 173, "ωB97M-V_Gibbs_energy_at_1_bar_kJ_per_mol": {"298 K": 223, "500 K": 188, "700 K": 153}, "D3(BJ)_dispersion's_part_of_PBE0's_value_kJ_per_mol": 14.5}, "the_broken_bond_in_PBE0-D3(BJ)": {"ligand": "NEt2", "distances_Å": {"P–N": 1.7}, "bond_order": 0.96, "relaxed_force_constant_N_per_m": 368, "ligand's_intrinsic_charge_e": -0.25, "ligand's_Bader_charge_e": -0.68, "electronic_energy_to_part_the_unrelaxed_fragments_kJ_per_mol": 291, "their_relaxation_afterwards_kJ_per_mol": {"the rest": 0, "the ligand": -14}}, "ceilings_on_the_rate": {"method": "A rough ceiling, as no path was searched: the equilibrium constant, times the rate at which the two products would rejoin if every collision of hard spheres 5 Å across did so, and at most kT/h. A barrier to rejoining, a change of spin or the need to line up makes the real rate lower, perhaps by powers of ten. It's the forward rate alone, in the high-pressure limit, so a small molecule at a reactor's pressure can be far slower, and a surface far faster. The rates aren't checked against measurements, and an error of 10 kJ/mol changes one 8-fold at 300 °C. The methods share their entropies, whose error can be tenfold too, and isn't in the spread.", "200 °C": {"log10_of_the_rate_per_s": {"ωB97M-V": -11.3, "PBE0-D3(BJ)": -9.7, "r²SCAN-D4": -7.5, "ωB97M(2)": -11.8, "CCSD(T)": -10.9}, "spread_across_methods_in_powers_of_ten": 4.2, "in_ωB97M-V": {"set_by": "the products' parting", "ΔH_kJ_per_mol": 274, "log10_of_the_prefactor_of_exp(−ΔH/RT)_per_s": 19.0}}, "300 °C": {"log10_of_the_rate_per_s": {"ωB97M-V": -6.1, "PBE0-D3(BJ)": -4.7, "r²SCAN-D4": -2.9, "ωB97M(2)": -6.4, "CCSD(T)": -5.7}, "spread_across_methods_in_powers_of_ten": 3.5, "in_ωB97M-V": {"set_by": "the products' parting", "ΔH_kJ_per_mol": 274, "log10_of_the_prefactor_of_exp(−ΔH/RT)_per_s": 18.9}}, "400 °C": {"log10_of_the_rate_per_s": {"ωB97M-V": -2.4, "PBE0-D3(BJ)": -1.2, "r²SCAN-D4": 0.3, "ωB97M(2)": -2.7, "CCSD(T)": -2.1}, "spread_across_methods_in_powers_of_ten": 3.0, "in_ωB97M-V": {"set_by": "the products' parting", "ΔH_kJ_per_mol": 274, "log10_of_the_prefactor_of_exp(−ΔH/RT)_per_s": 18.8}}}, "species": [{"species": "PH2(NEt2)", "name": "(diethylamino)phosphine", "formula": "C4H12NP", "spin": "singlet", "starts_relaxed": {"by the learned potential": 32, "by DFT, until clearly higher": 3}, "in_PBE0-D3(BJ)": {"bonds_to_the_centre": [{"ligand": "H", "count": 1, "distances_Å": {"P–H": 1.435}, "bond_order": 0.93, "relaxed_force_constant_N_per_m": 294, "ligand's_intrinsic_charge_e": -0.06}, {"ligand": "H", "count": 1, "distances_Å": {"P–H": 1.419}, "bond_order": 0.95, "relaxed_force_constant_N_per_m": 324, "ligand's_intrinsic_charge_e": -0.03}, {"ligand": "NEt2", "count": 1, "distances_Å": {"P–N": 1.7}, "bond_order": 0.96, "relaxed_force_constant_N_per_m": 368, "ligand's_intrinsic_charge_e": -0.25}], "angles_degrees": {"H–P–H": [92], "H–P–N": [100, 103]}, "centre's_charge_e": {"intrinsic": 0.34, "Bader": 1.74}, "dipole_moment_D": 1.5, "highest_filled_level_eV": -6.51, "orbital_gap_eV": 6.28, "zero_point_energy_kJ_per_mol": 413.1, "entropy_at_298_K_J_per_mol_K": 377, "strongest_harmonic_infrared_bands_[cm⁻¹,km/mol]": [[1233, 62], [2281, 115], [2392, 78], [3123, 57], [3132, 50]], "atoms_Å": "P 0.000 0.000 0.000; H -0.800 0.933 -0.742; H 0.952 -0.099 -1.048; C -0.513 -1.887 -2.649; C -1.478 -1.784 -1.486; N -0.835 -1.464 -0.223; C -1.536 -1.953 0.956; C -2.885 -1.302 1.222; H -0.058 -0.924 -2.883; H 0.285 -2.597 -2.426; H -1.043 -2.227 -3.540; H -2.265 -1.055 -1.730; H -1.978 -2.750 -1.355; H -0.881 -1.802 1.817; H -1.663 -3.036 0.842; H -3.575 -1.454 0.390; H -3.345 -1.724 2.117; H -2.772 -0.227 1.377"}}, {"species": "PH2", "name": "phosphorus dihydride", "formula": "H2P", "spin": "doublet", "⟨S²⟩_in_ωB97M-V": 0.753, "starts_relaxed": {"by the learned potential": 8, "by DFT, until clearly higher": 3}, "in_PBE0-D3(BJ)": {"bonds_to_the_centre": [{"ligand": "H", "count": 2, "distances_Å": {"P–H": 1.423}, "bond_order": 1.0, "relaxed_force_constant_N_per_m": 329, "ligand's_intrinsic_charge_e": 0.01}], "angles_degrees": {"H–P–H": [91]}, "centre's_charge_e": {"intrinsic": -0.02, "Bader": 1.03}, "centre's_intrinsic_spin_population": 1.05, "dipole_moment_D": 0.58, "highest_filled_level_eV": -7.24, "orbital_gap_eV": 4.13, "zero_point_energy_kJ_per_mol": 35.3, "entropy_at_298_K_J_per_mol_K": 213, "strongest_harmonic_infrared_bands_[cm⁻¹,km/mol]": [[1116, 17], [2388, 48], [2398, 57]], "atoms_Å": "P 0.000 0.000 0.000; H -0.328 -0.285 1.355; H 1.155 -0.830 0.067"}}, {"species": "NEt2", "name": "diethylaminyl radical", "formula": "C4H10N", "smiles": "CC[N]CC", "spin": "doublet", "⟨S²⟩_in_ωB97M-V": 0.754}], "run_times": ["search over shapes, conformers and spins, with the learned potential OrbMol-v2, 3 runs (3 to 18 atoms): 6 to 50 s each on 4 vCPUs (AMD EPYC).", "PBE0-D3(BJ) relaxations and vibrations, in the DFT code (18 atoms): 115 s on 8 vCPUs (AMD EPYC).", "single points in four functionals, with PBE0's charges and bond orders, in the DFT code (18 atoms): 79 s on 8 vCPUs (AMD EPYC).", "PBE0-D3(BJ) relaxations and vibrations, in the DFT code, 2 runs (3 to 15 atoms): 12 to 48 s each on 4 vCPUs (AMD EPYC).", "single points in four functionals, with PBE0's charges and bond orders, in the DFT code, 2 runs (3 to 15 atoms): 11 to 64 s each on 4 vCPUs (AMD EPYC).", "CCSD(T) in a triple-zeta basis, and MP2 in a quadruple-zeta one, in the DFT code, 2 runs (15 to 18 atoms): 129 to 151 s each on 16 vCPUs (AMD EPYC, Intel Xeon).", "CCSD(T) in a triple-zeta basis, and MP2 in a quadruple-zeta one, in the DFT code (3 atoms): 4 s on 4 vCPUs (AMD EPYC).", "PBE0-D3(BJ) single points of the two unrelaxed fragments, in the DFT code (15 atoms): 9 s on 4 vCPUs (AMD EPYC)."]}